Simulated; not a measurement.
{"formula": "Ta3Cu", "space_group": "Cmmm", "property": "optical response and colour of a metal", "method": {"name": "r²SCAN", "program": "dft", "known_error": "In our tests on 21 metals, its reflectance near 633 nm missed the measured one by 4 percentage points in the median, but by 19 to 28 in copper, TiN and AuAl₂, and in an earlier test by 38 in VN."}, "notes": ["The spectrum is that of independent particles, without local fields or spin–orbit coupling. The free electrons' damping isn't calculated, but taken as 0.1 eV. The transitions between bands are smeared by 0.1 eV, and their lifetimes, which would smooth peaks and dips, are left out.", "A reflectance is a flat surface's at normal incidence, and the colour is that of its mirror reflection in daylight. They and ε are means over polarisations. The film is free-standing and has that mean ε, and the sunlight is AM1.5G. The sphere is far smaller than the wavelength, and a value for a range is a mean over photon energy.", "r²SCAN puts the filled d bands of Cu too high, so any transitions from them begin too low, in a true metal by some tenths of an eV.", "The lowest plasmon is taken as the first energy at which ε₁ rises through zero with an ε₂ under 2, or under 5 if that zero is sharp. The strongest peak of energy loss can lie far higher. Over 8 eV ε₁ often grazes zero, so the plasmon can be many eV wide, and another zero could have counted. Its energy hasn't been tested against measurement."], "values": {"unscreened_plasma_energy_of_free_electrons_eV": 5.85, "least_unscreened_plasma_energy_over_polarisations_eV": 4.86, "polarisation_of_plasmon_and_onset": "along a", "lowest_plasmon_eV": 20.92, "interband_onset_eV": null, "reflectance_percent": {"450 nm": 48, "550 nm": 54, "633 nm": 66, "650 nm": 68}, "permittivity_at_633_nm": {"ε1": -11, "ε2": 15}, "interband_ε2": {"0.5 eV": 77, "0.75 eV": 67, "1 eV": 59, "1.25 eV": 48, "1.5 eV": 29, "2 eV": 14, "3 eV": 13, "5 eV": 13}, "plasmonic_quality_−ε1/ε2_at_633_nm": 0.7, "colour_CIELAB": {"L*": 80, "a*": 6, "b*": 8, "C*": 9}, "sunlight_absorbed_by_an_opaque_piece_percent": 33, "daylight_through_a_10_nm_film_percent": 30, "width_of_hyperbolic_range_eV": 0.0, "absorption_of_a_small_sphere_in_water_um2_per_um3": {"400 to 700 nm": 17, "700 to 1350 nm": 3.1}, "mean_interband_ε2_from_800_to_2500_nm": 56}, "structure": {"cell": {"a": 3.481, "b": 4.321, "c": 8.769}, "sites": [["Ta", "2a", 0, 0, 0], ["Ta", "4l", 0, 0.5, 0.2681], ["Cu", "2d", 0, 0, 0.5]], "relaxed_in": "r²SCAN", "starting_structure": "a calculated one from the Alexandria database"}, "ground_state": {"method": "r²SCAN", "program": "dft", "energy_above_hull_meV_per_atom": 75, "magnetic_order": "none"}, "notes_on_the_results": {"notes": ["The free electrons' plasma energy is 5.85 eV (6.8 along a, 5.8 along b and 4.9 along c). The plasmon is given for light polarised along a, where the crystal conducts best. That polarisation's ε₁ first rises through zero at 2.77 eV, but with an ε₂ of 13 that is too damped to count as a plasmon. The lowest zero that is sharp, or has little loss, is the plasmon at 20.92 eV.", "For light polarised along a, the ε₂ of the transitions between bands is already over 1 at 0.3 eV, the lowest energy that is looked at, so no onset is given. A clear window, in which it stays under 1 just above the plasmon, is looked for only where the plasmon lies under 5 eV.", "At 633 nm, depending on the polarisation, it reflects 64% along a, 69% along b and 65% along c, a contrast of 5 points.", "The absorption of a small sphere of it in water has no strong, clear peak between 0.5 and 5 eV, but rises to 40 μm² per μm³ by 5 eV. The sphere's plasmon needs ε₁ near −3.5 and a small ε₂.", "From 4.71 eV to 5.44 eV, ε₁ is negative for one polarisation and positive for another, and that is the widest of several such stretches. But to count as hyperbolic it has to be larger in size than ε₂ in both, and no such range is 0.05 eV wide. Within that stretch it comes nearest at 5.00 eV, where ε is −2.5 + 14i along a, −4.1 + 14i along b and 1.4 + 9.8i along c."]}, "run_times": {"this_property": ["r²SCAN single point with independent-particle optics (4 atoms, 1,024 k-points, 67 bands, k·p interpolation between the k-points): 91 s on 4 vCPUs (AMD EPYC)."]}}